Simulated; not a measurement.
{"formula": "LiTlPdO4", "space_group": "Imma", "property": "Bader charges", "method": {"name": "r²SCAN, with Bader's analysis of the density", "program": "our DFT code", "known_error": "In our tests on over 100 crystals, our DFT code's and VASP's mean charges of an element differed by 0.01 e in the median, and by about 0.3 e at most, in perchlorates, where our DFT code's match a calculation with all the electrons."}, "notes": ["Sites are numbered by element in the order of the structure's list, and are given only where an element's atoms differ by 0.05 e or more.", "A Bader charge is not an oxidation state: in a salt it's usually smaller, and in an alloy it also counts how the atoms share the space.", "Our own script averages the atoms' charges, and gives any maximum of the density on a bond between two like atoms of a non-metal or metalloid to those atoms.", "The values leave out spin–orbit coupling.", "The remaining notes are on the crystal's structure and ground state.", "In our tests on compounds of Rh, Ir, Pd, Pt or Au with oxygen or a halogen, the gap in r²SCAN was typically 30 to 50% narrower than HSE06's, which may itself be too wide."], "values": {"mean_charges_e": {"Li": 0.92, "Tl": 1.57, "Pd": 1.49, "O": -0.99}, "charges_of_unlike_sites_e": {"O1": -0.93, "O2": -1.06}, "mean_basin_volumes_Å3": {"Li": 3.9, "Tl": 16.4, "Pd": 11.0, "O": 15.0}}, "structure": {"cell": {"a": 6.088, "b": 6.641, "c": 9.099}, "sites": [["Li", "4e", 0, 0.25, 0.5896], ["Tl", "4a", 0, 0, 0], ["Pd", "4c", 0.25, 0.25, 0.25], ["O", "8h", 0, 0.0493, 0.2517], ["O", "8i", 0.2451, 0.25, 0.0296]], "relaxed_in": "r²SCAN", "starting_structure": "a calculated one from the Alexandria database"}, "ground_state": {"method": "r²SCAN", "program": "our DFT code", "energy_above_hull_meV_per_atom": 78, "magnetic_order": "none"}, "run_times": {"this_property": ["Our DFT code, r²SCAN single point with Bader charges (14 atoms, 192 k-points): 21 s on 4 vCPUs (Intel Xeon)."]}}